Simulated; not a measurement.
{"formula": "FeCl3", "space_group": "P312", "property": "Bader charges", "method": {"name": "r²SCAN+U+rVV10 (U = 2.5 eV on Fe), with Bader's analysis of the density", "program": "our DFT code", "known_error": "In our tests on over 100 crystals, our DFT code's and VASP's mean charges of an element differed by 0.01 e in the median, and by about 0.3 e at most, in perchlorates, where our DFT code's match a calculation with all the electrons."}, "notes": ["A Bader charge is not an oxidation state: in a salt it's usually smaller, and in an alloy it also counts how the atoms share the space.", "Our own script averages the atoms' charges, and gives any maximum of the density on a bond between two like atoms of a non-metal or metalloid to those atoms.", "The remaining notes are on the crystal's structure and ground state.", "In our tests on five chlorides and bromides, the gap in r²SCAN with a U was up to 1.5 eV too narrow.", "r²SCAN+U+rVV10 can choose the wrong magnetic order, or give one to a crystal that really has none."], "structure": {"cell": {"a": 6.067, "c": 17.413}, "sites": [["Fe", "1a", 0, 0, 0], ["Fe", "1c", "1/3", "2/3", 0], ["Fe", "2g", 0, 0, 0.3324], ["Fe", "2i", "2/3", "1/3", 0.3326], ["Cl", "6l", 0.0219, 0.3336, 0.0785], ["Cl", "6l", 0.3331, 0.0199, 0.4107], ["Cl", "6l", 0.3337, 0.0225, 0.7462]], "relaxed_in": "r²SCAN+U+rVV10 (U = 2.5 eV on Fe)", "starting_structure": "a calculated one from the Open Quantum Materials Database"}, "values": {"mean_charges_e": {"Fe": 1.68, "Cl": -0.56}, "mean_basin_volumes_Å3": {"Fe": 9.1, "Cl": 27.8}}, "ground_state": {"method": "r²SCAN+U+rVV10", "program": "our DFT code", "energy_above_hull_meV_per_atom": 0, "magnetic_order": "antiferromagnetic"}, "run_times": {"this_property": ["Our DFT code, r²SCAN+U+rVV10 single point with Bader charges (48 atoms, 48 k-points, spin-polarised): 1.9 min on 16 vCPUs (AMD EPYC)."]}}